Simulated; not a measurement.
{"formula": "BaFeCr2O8", "space_group": "C2/m", "property": "band gap and magnetic moments under pressure", "method": {"name": "r²SCAN+U (U = 2.5 eV on Fe and 1 eV on Cr), from cells of slightly less and more volume with the shape and atoms relaxed, at 0 K", "program": "dft", "known_error": "In our tests of r²SCAN on nine mostly stiff crystals without moments, the gap's dE/d ln V was on average 1.0 eV from the measured one and its dE/dP 7 meV per GPa, though a soft crystal's error per GPa can be many times that, and those tests say nothing of a magnet's slopes."}, "notes": ["The remaining notes are on the crystal's structure and ground state.", "In our tests on oxides, the gap in r²SCAN with a U missed measured ones by 0.5 eV on average, and was about as often too wide as too narrow.", "r²SCAN+U can choose the wrong magnetic order, or give one to a crystal that really has none."], "caution": "Some of these results are doubtful; see the notes after them.", "structure": {"cell": {"a": 8.575, "b": 5.506, "c": 7.751, "beta": 95.17}, "sites": [["Ba", "2a", 0, 0, 0], ["Fe", "2c", 0, 0, 0.5], ["Cr", "4i", 0.3758, 0, 0.7149], ["O", "4i", 0.2342, 0, 0.5627], ["O", "4i", 0.3127, 0, 0.9083], ["O", "8j", 0.0163, 0.2515, 0.3033]], "relaxed_in": "r²SCAN+U (U = 2.5 eV on Fe and 1 eV on Cr)", "starting_structure": "a calculated one, made by putting other elements into a structure from the Materials Project or the Crystallography Open Database and relaxing it with the learned potential PET-OMat"}, "values": {"gap_slope_with_pressure_meV_per_GPa": -22.6, "gap_slope_with_log_volume_eV": 0.83, "least_direct_gap_slope_with_log_volume_eV": 2.14, "log_moment_slope_with_log_volume": -0.13, "hydrostatic_bulk_modulus_GPa": 36.6}, "ground_state": {"method": "r²SCAN+U", "program": "dft", "energy_above_hull_meV_per_atom": 56, "band_gap_eV": 0.57, "magnetic_order": "ferromagnetic", "kind_of_order_is_decided_in_this_method": false}, "notes_on_the_results": {"notes": ["With 2% less and more volume (steps of 0.02 in ln V), and the shape and atoms relaxed, in the same magnetic order, the pressure changes by +0.74 and −0.72 GPa, which is a bulk modulus of 36.6 GPa. Each 1% of volume changes a by 0.71%, b by 0.04% and c by 0.21%, and the angles too.", "The r²SCAN+U gap changes by −16 meV when squeezed and by +17 meV when stretched, so dE/d ln V is 0.83 eV and dE/dP is −22.6 meV per GPa.", "The least direct gap changes by −39 meV when squeezed and by +46 meV when stretched, so its dE/d ln V is 2.14 eV and its dE/dP is −58.4 meV per GPa.", "The integral of the spin density's size, which is 0.36 μB per atom, changes by +0.20% when squeezed and by −0.30% when stretched, so d ln m/d ln V is −0.13. The net moment doesn't change.", "A slope of under 1 eV in the volume is within the method's error, so even its sign is unsure.", "The remaining notes are on the crystal's structure and ground state.", "The magnetic order is undecided, since the lowest states are too close to rank with confidence.", "The gap depends on the order: in r²SCAN+U and on the same k-points, another state, with opposed spins and no net moment, has a gap that is 0.05 eV wider."]}, "run_times": {"this_property": ["r²SCAN+U relaxation in a fixed cell, 7 runs (12 atoms, 240 k-points, spin-polarised): from 20 s (2 steps) to 47 s (6 steps) on 16 vCPUs (AMD EPYC), summing to 3.8 min.", "r²SCAN+U single point with band energies, 3 runs (12 atoms, 240 k-points, spin-polarised): from 15 s (bands at 55 k-points) to 22 s (bands at 56 k-points) on 16 vCPUs (AMD EPYC), summing to 55 s.", "Together these used 75 vCPU-minutes."]}}